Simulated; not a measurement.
{"series": "Guests put into the same voids of amorphous Ti₄₇N₃₃O₂₀, in which only the guest changes", "guest": "B", "host": "amorphous Ti₄₇N₃₃O₂₀", "what": "One extra B atom, put in turn into each cell's roomiest void and the roomiest that lies 4.5 Å or more from that, and the lowest way that was found out of the place in which it comes to rest. That can be the site of a host atom, which it has pushed away. These are single hops, often uphill or with neighbours moving too, and not a path across the film.", "method": "Plane-wave PAW DFT in our DFT code, in neutral cells at the host's own lattice, with a Gaussian smearing of 0.1 eV and no vibrational terms. r²SCAN relaxed the atoms to about 0.025 eV/Å, and ran climbing-image elastic bands to 0.06, at the one k-point (¼, ¼, ¼) and without the program's default test that a top has only one unstable direction. Its energies are single points with a search for lower electronic states, on a shifted 2×2×2 mesh, with a smooth cutoff centred on 540 eV, and are extrapolated to no smearing. PBEsol and RPBE have the same structures, scaled to the host's volume in that functional, with no relaxation or search of their own, so a very low barrier can come out negative. They start from r²SCAN's state, or for a foreign guest from V to Ni afresh, with a moment on it.", "search": "The learned potential PET-MAD-S 1.6 let the guest fall, up to six times, to any lower state that it found within 2 Å or behind a barrier under 0.3 eV. It then pulled it in up to 16 directions until it rested in a well 2 Å or more away, and relaxed up to six of those paths. r²SCAN ran up to four of the lowest. From r²SCAN's start, another learned potential then made bands to up to 32 points around the guest, and r²SCAN ran up to three of the lowest. Where r²SCAN met a lower start, both searches proposed again from there, for up to six rounds in all. r²SCAN's lowest band from the last start that moves the guest 1.8 Å or more is given, with any that ends in a well preferred.", "definitions": "The solution energy is the cell's with the guest, less the host's and that of an atom of the guest's element. Where the host relaxed to a lower state once the guest was taken out, that state is the reference (host_settled_by_eV). The barrier is the path's top over its start, and the top over the element is the sum of those two. Any settling of the glass along the path counts in its top and end. Where the guest's resting place includes the chief moves of a still lower state, which the same cell reached once a guest was taken out in another run, that one is the reference (host_settled_in_another_run_by_eV). An element's reference is its crystal, relaxed in each functional: α-rhombohedral B. A rate is (kT/h) exp(−barrier/kT), with that prefactor assumed, for a guest that is already at the start. It ignores the hop back, and so is no rate of diffusion. Neighbours lie within 0.45 Å of the sum of the two covalent radii. Charges and volumes are Bader's, and are null where the program warned of unstable basins at or beside the guest, and for Be, whose charges proved erratic. Moments are Hirshfeld's, and in a host that is otherwise no magnet a small one on the cell alone may be an artefact. atoms_near lists those within 3.6 Å of the guest, by their x, y and z from it in Å. band is at the one k-point, and gives each image's distance of the guest from its start in Å, and its energy in eV. Of the other bands, an unfinished one was usually stopped as too high, so its top is no saddle, and one to no well ends under 0.05 eV below its top. band's_warnings are the program's own codes. estimated_change_at_a_relaxed_volume_eV comes from the pressures and the bulk modulus, and isn't included in any value.", "lab_check": "This missed its check. It rests on three loose measurements of Cu's activation energy, with a mark of 25% on average. The last probably includes the energy of solution, and our mean top over the element is 58% under it. We found no value that we could use for amorphous Ta–N, Ta–Si–N, Ti–Si–N, W–N or a carbide. In 32 scored cases in metallic glasses the same barrier was on average 53% off, and too low in all. So these single hops' barriers and rates shouldn't be taken for those of long-range diffusion. No solution energy was checked.", "known_errors": "Sites differ, so in nitrides and carbides a case's mean solution energy has a standard error of about 0.24 eV (34% of its typical size), and its mean barrier one of 0.23 eV (18%). In other hosts those are 0.16 eV (26%) and 0.18 eV (16%). A missed path leaves a barrier too high, and a missed site leaves a solution energy too high and usually its barrier too low. A settling of the glass that no run exposed counts as binding, and leaves a solution energy too low. The later rounds of the search lowered the first round's top by over 0.1 eV in 161 of 791 voids. In 5% of hops the motion across the top is chiefly the host's, so the barrier of the guest's own step may differ. In 15 cases, a search twice as hard from another seed moved 90 solution energies by a mean of 0.24 eV (31% of their mean size): 22 down and 14 up by over 0.1 eV, and at worst by 2.0. It moved 88 barriers by a mean of 0.29 eV (22% of their mean size): 22 down and 24 up by over 0.1 eV, and at worst by 2.5. It moved those 15 cases' mean barriers by a mean of 0.16 eV (12% of their mean size). Going from the one k-point to the mesh moved 1309 barriers of voids and vacancies by a mean of 0.05 eV (5% of their mean size), and a 3×3×3 mesh then moved 16 voids' barriers by a mean of 0.02 eV (1% of their mean size). VASP's r²SCAN, on the same structures, differed from 23 barriers by a mean of 0.005 eV (0.5% of their mean size). The test of a top's order left 13 voids' barriers unchanged, 12 of them in metallic glasses. Three more, in trial cells of nitrides, gave no comparison, as the repeat found a lower start. No larger cell was tried.", "the_host": {"cells": "3 periodic cells with no surface, chosen from four or five for a low energy and no strong Bragg peak, though so small a cell can be partly ordered or demixed. Learned potentials quenched them from the melt (NEP89, under 1 GPa, at about 400 K/ps; PET-MAD-S 1.6 at about 700 K/ps), with springs to keep hot anions from pairing. The learned PET-MAD-S 1.6 annealed each briefly and kept whichever of 400 or more local disturbances, swaps of unlike atoms among them, lowered it, and r²SCAN relaxed it to about zero stress. Such a glass can still settle further, and a deposited film can be more porous, less pure or crystalline.", "atoms_in_a_cell": {"N": 40, "O": 24, "Ti": 56}, "in_r²SCAN_without_spin": {"density_g_cm3": 4.66, "one_cell's_rough_bulk_modulus_GPa": 180, "states_at_the_Fermi_level_per_eV_and_atom": 0.39, "mean_Bader_charges_e": {"N": -1.72, "O": -1.32, "Ti": 1.79}}}, "over_the_voids": {"solution_energy_eV": {"count": 6, "mean": {"r²SCAN": 0.84, "PBEsol": 0.7, "RPBE": 0.89}, "r²SCAN's_range": [-0.04, 2.06], "r²SCAN's_standard_error": 0.31, "methods'_agreement_beyond_0.05_eV": {"on_each_member's_sign": {"agree": 4, "disagree": 1, "too_close_to_tell": 1}, "on_each_pair's_order": {"agree": 13, "disagree": 1, "too_close_to_tell": 1}}}, "barrier_eV": {"count": 6, "mean": {"r²SCAN": 1.15, "PBEsol": 1.03, "RPBE": 1.06}, "r²SCAN's_range": [0.65, 2.17], "r²SCAN's_standard_error": 0.22, "methods'_agreement_beyond_0.05_eV": {"on_each_member's_sign": {"agree": 6, "disagree": 0}, "on_each_pair's_order": {"agree": 13, "disagree": 1, "too_close_to_tell": 1}}}, "top_over_the_element_eV": {"count": 6, "mean": {"r²SCAN": 1.98, "PBEsol": 1.73, "RPBE": 1.95}, "r²SCAN's_range": [1.17, 2.94], "r²SCAN's_standard_error": 0.24, "methods'_agreement_beyond_0.05_eV": {"on_each_member's_sign": {"agree": 6, "disagree": 0}, "on_each_pair's_order": {"agree": 13, "disagree": 0, "too_close_to_tell": 2}}}}, "voids": [{"cell": 1, "solution_energy_eV": {"r²SCAN": 0.4, "PBEsol": -0.02, "RPBE": 0.33}, "barrier_eV": {"r²SCAN": 1.26, "PBEsol": 1.18, "RPBE": 1.28}, "top_over_the_element_eV": {"r²SCAN": 1.66, "PBEsol": 1.16, "RPBE": 1.62}, "end_over_start_eV": {"r²SCAN": 0.9, "PBEsol": 1.04, "RPBE": 0.92}, "log10_of_the_hop's_rate_per_s": {"100 °C": {"r²SCAN": -4.1, "PBEsol": -3.0, "RPBE": -4.4, "spread": 1.4}, "400 °C": {"r²SCAN": 3.7, "PBEsol": 4.3, "RPBE": 3.5, "spread": 0.8}}, "in_r²SCAN": {"start's_distance_from_the_void_Å": 1.7, "at_the_start": {"neighbours": {"N": {"count": 1, "shortest_Å": 1.43, "mean_Å": 1.43}, "O": {"count": 2, "shortest_Å": 1.37, "mean_Å": 1.41}, "Ti": {"count": 3, "shortest_Å": 2.42, "mean_Å": 2.62}}, "charge_e": 2.31, "volume_Å³": 1.8, "moment_μB": 0.0, "cell's_moment_μB": 1.1, "atoms_near": "O 0.12 0.15 -1.36; N -1.14 -0.50 0.70; O 1.08 0.40 0.87; Ti 0.06 -0.86 2.26; Ti -0.10 2.44 -0.95; Ti -2.73 0.65 -0.25; Ti 3.09 0.22 0.38; N 0.88 -2.50 1.76; N -0.30 3.02 1.06; Ti -0.70 -1.39 -2.88; Ti 1.57 2.47 1.52; N -2.09 2.31 -1.26; Ti 1.80 0.35 -2.86; Ti -2.42 -1.84 1.57; Ti -0.11 -3.45 0.25; N -0.46 -3.04 -1.76"}, "host_atoms_displaced_over_1_Å_at_the_start": {}, "rise_in_the_cell's_pressure_on_insertion_GPa": 0.64, "estimated_change_at_a_relaxed_volume_eV": {"solution_energy": -0.01, "barrier": 0.0}, "at_the_top": {"neighbours": {"N": {"count": 2, "shortest_Å": 1.45, "mean_Å": 1.72}, "O": {"count": 1, "shortest_Å": 1.49, "mean_Å": 1.49}, "Ti": {"count": 4, "shortest_Å": 2.23, "mean_Å": 2.47}}, "charge_e": 1.34, "volume_Å³": 5.2, "moment_μB": 0.0, "cell's_moment_μB": 1.1, "atoms_near": "N -0.97 -1.01 0.39; O 1.37 -0.31 0.51; N -0.16 1.92 0.47; Ti 0.09 1.40 -1.74; Ti 0.40 -1.70 1.72; Ti -2.37 -0.12 -0.85; Ti 1.81 1.73 0.89; O 0.05 -0.38 -2.79; N -1.93 1.55 -1.90; Ti -2.02 2.39 0.12; O 0.23 -0.37 3.16; Ti 3.25 -0.55 -0.27; N -3.25 0.85 0.62; Ti -2.15 -2.56 0.94"}, "moving_most_across_the_top": "N, 2.0 Å from the guest", "at_the_end": {"neighbours": {"N": {"count": 2, "shortest_Å": 1.5, "mean_Å": 1.52}, "Ti": {"count": 5, "shortest_Å": 2.28, "mean_Å": 2.47}}, "charge_e": 0.83, "volume_Å³": 7.6, "moment_μB": 0.0, "cell's_moment_μB": 0.9}, "jump_Å": 2.33, "neighbours_left_behind": 3, "other_atoms_that_moved_over_1_Å": [], "band": [[0.0, 0.0], [0.7, 1.02], [0.5, 0.8], [0.0, 0.07], [0.7, 0.96], [1.0, 1.23], [1.4, 0.87], [1.7, 0.45], [1.9, 0.13], [1.7, 0.78], [2.3, 0.82]], "band's_warnings": ["neb_end_point"], "other_bands'_tops_eV": ["1.23", "1.33", "1.44 (unfinished)", "1.67 (unfinished)", "1.80 (unfinished)"], "moved_with_spin": false, "rise_in_the_cell's_pressure_from_start_to_top_GPa": -0.21}}, {"cell": 1, "solution_energy_eV": {"r²SCAN": 0.36, "PBEsol": 0.38, "RPBE": 0.52}, "barrier_eV": {"r²SCAN": 0.82, "PBEsol": 0.75, "RPBE": 0.74}, "top_over_the_element_eV": {"r²SCAN": 1.17, "PBEsol": 1.13, "RPBE": 1.27}, "end_over_start_eV": {"r²SCAN": 0.14, "PBEsol": -0.11, "RPBE": 0.03}, "log10_of_the_hop's_rate_per_s": {"100 °C": {"r²SCAN": 1.8, "PBEsol": 2.8, "RPBE": 2.8, "spread": 1.0}, "400 °C": {"r²SCAN": 7.0, "PBEsol": 7.5, "RPBE": 7.6, "spread": 0.6}}, "host_settled_in_another_run_by_eV": {"r²SCAN": 0.18}, "in_r²SCAN": {"start's_distance_from_the_void_Å": 1.5, "at_the_start": {"neighbours": {"N": {"count": 1, "shortest_Å": 1.4, "mean_Å": 1.4}, "Ti": {"count": 4, "shortest_Å": 2.25, "mean_Å": 2.39}}, "charge_e": 0.2, "volume_Å³": 12.0, "moment_μB": 0.0, "cell's_moment_μB": 0.6, "atoms_near": "N 1.06 -0.87 -0.28; Ti 0.00 -0.90 -2.06; Ti -0.89 1.30 1.62; Ti 1.52 -0.45 1.77; O -0.58 -0.57 2.24; Ti -2.43 0.27 -1.06; O -0.13 2.83 0.66; Ti 2.42 0.13 -1.74; N -2.53 1.65 0.42; N 0.94 0.59 -2.85; O 2.90 1.44 -0.39; O -1.67 -0.29 -2.82; Ti 1.85 2.79 0.58; Ti -0.38 -2.73 2.01; O -0.28 -3.44 0.22"}, "host_atoms_displaced_over_1_Å_at_the_start": {"O": 2, "Ti": 1}, "rise_in_the_cell's_pressure_on_insertion_GPa": 0.49, "estimated_change_at_a_relaxed_volume_eV": {"solution_energy": 0.0, "barrier": 0.0}, "at_the_top": {"neighbours": {"N": {"count": 1, "shortest_Å": 1.4, "mean_Å": 1.4}, "Ti": {"count": 3, "shortest_Å": 2.24, "mean_Å": 2.32}}, "charge_e": 0.13, "volume_Å³": 14.1, "moment_μB": 0.0, "cell's_moment_μB": 0.9, "atoms_near": "N 1.29 -0.04 -0.56; Ti 0.15 0.16 -2.23; Ti 1.71 0.53 1.44; Ti -0.18 -1.67 1.76; O -0.01 -2.51 0.05; O -0.17 1.04 2.55; Ti -2.30 1.35 -1.15; Ti 2.54 1.23 -1.66; Ti -0.87 2.60 1.83; N 1.56 -0.96 2.80; O 2.53 2.19 0.10; O -1.50 0.83 -2.90; O -3.33 -0.11 -0.79; N 0.32 -1.51 -3.13; N 1.15 1.69 -2.90; Ti 3.30 -1.26 -0.42; Ti 0.16 -3.06 -1.84; N -2.31 2.72 0.32"}, "moving_most_across_the_top": "the guest", "at_the_end": {"neighbours": {"N": {"count": 1, "shortest_Å": 1.45, "mean_Å": 1.45}, "O": {"count": 1, "shortest_Å": 1.4, "mean_Å": 1.4}, "Ti": {"count": 3, "shortest_Å": 2.06, "mean_Å": 2.36}}, "charge_e": 1.04, "volume_Å³": 7.9, "moment_μB": 0.0, "cell's_moment_μB": 0.4}, "jump_Å": 2.16, "neighbours_left_behind": 3, "other_atoms_that_moved_over_1_Å": ["O 1.1"], "band": [[0.0, 0.0], [0.1, 0.11], [0.3, 0.07], [0.4, 0.24], [0.7, 0.41], [1.2, 0.85], [1.6, 0.64], [2.0, 0.26], [2.2, 0.17]], "other_bands'_tops_eV": ["0.85", "0.85", "0.97", "1.26 (unfinished)", "1.59 (unfinished)", "1.65 (unfinished)"], "moved_with_spin": false, "rise_in_the_cell's_pressure_from_start_to_top_GPa": 0.24}}, {"cell": 2, "solution_energy_eV": {"r²SCAN": 2.06, "PBEsol": 2.06, "RPBE": 2.17}, "barrier_eV": {"r²SCAN": 0.88, "PBEsol": 0.64, "RPBE": 0.76}, "top_over_the_element_eV": {"r²SCAN": 2.94, "PBEsol": 2.7, "RPBE": 2.93}, "end_over_start_eV": {"r²SCAN": -0.76, "PBEsol": -1.09, "RPBE": -0.72}, "log10_of_the_hop's_rate_per_s": {"100 °C": {"r²SCAN": 1.1, "PBEsol": 4.2, "RPBE": 2.6, "spread": 3.1}, "400 °C": {"r²SCAN": 6.6, "PBEsol": 8.3, "RPBE": 7.4, "spread": 1.7}}, "in_r²SCAN": {"start's_distance_from_the_void_Å": 1.3, "at_the_start": {"neighbours": {"O": {"count": 1, "shortest_Å": 1.4, "mean_Å": 1.4}, "Ti": {"count": 5, "shortest_Å": 2.02, "mean_Å": 2.41}}, "charge_e": -0.16, "volume_Å³": 12.2, "moment_μB": 0.0, "atoms_near": "O -0.21 -1.02 0.93; Ti -0.51 0.86 -1.76; Ti -0.89 -1.92 -0.86; Ti 1.67 -1.62 0.58; Ti 1.98 1.48 -0.72; Ti -0.94 -0.23 2.60; O 2.82 -0.04 0.24; O 0.32 2.69 -0.99; O 1.41 0.79 -2.42; N -0.95 -0.83 -2.67; O -0.04 1.70 2.47; N 1.18 -2.59 -1.10; O -2.21 1.69 -1.34; N -2.60 0.56 1.85; O 1.85 -0.85 2.58; Ti 1.50 -1.26 -2.69; N -2.88 -1.70 -0.12; Ti -3.36 0.32 -0.19; Ti 0.47 3.17 1.22"}, "host_atoms_displaced_over_1_Å_at_the_start": {}, "rise_in_the_cell's_pressure_on_insertion_GPa": 0.89, "estimated_change_at_a_relaxed_volume_eV": {"solution_energy": -0.02, "barrier": 0.02}, "at_the_top": {"neighbours": {"O": {"count": 1, "shortest_Å": 1.32, "mean_Å": 1.32}, "Ti": {"count": 4, "shortest_Å": 2.28, "mean_Å": 2.55}}, "charge_e": 0.81, "volume_Å³": 8.6, "moment_μB": 0.0, "cell's_moment_μB": 0.0, "atoms_near": "O -0.49 -1.21 0.11; O -0.35 0.80 1.82; Ti 1.66 0.83 -1.31; O 2.33 -0.81 -0.35; Ti 0.23 2.40 0.69; Ti -1.22 -1.11 2.06; O 0.02 2.00 -1.79; Ti 1.24 -2.49 0.17; O 1.41 -1.62 2.05; Ti -0.85 0.44 -2.86; O -2.45 0.85 -1.76; O 1.13 -0.04 -2.93; N -1.85 2.54 0.39; N -2.93 -0.25 1.30; O 2.09 2.44 -0.23; Ti -2.33 1.46 1.96; Ti -1.26 -2.77 -1.50"}, "moving_most_across_the_top": "the guest", "at_the_end": {"neighbours": {"O": {"count": 2, "shortest_Å": 1.45, "mean_Å": 1.47}, "Ti": {"count": 5, "shortest_Å": 2.32, "mean_Å": 2.49}}, "charge_e": 0.66, "volume_Å³": 8.2, "moment_μB": 0.0, "cell's_moment_μB": 1.3}, "jump_Å": 3.4, "neighbours_left_behind": 5, "other_atoms_that_moved_over_1_Å": ["N 1.4"], "band": [[0.0, 0.0], [0.2, 0.11], [1.0, 0.92], [1.7, 0.4], [1.9, 0.64], [2.2, 0.49], [2.6, 0.27], [2.7, 0.17], [3.0, 0.51], [3.3, 0.03], [3.4, -0.72]], "band's_warnings": ["neb_end_point"], "other_bands'_tops_eV": ["1.10", "1.45", "1.19 (unfinished)", "1.47 (unfinished)", "1.61 (unfinished)"], "moved_with_spin": false, "rise_in_the_cell's_pressure_from_start_to_top_GPa": -0.69}}, {"cell": 2, "solution_energy_eV": {"r²SCAN": 1.01, "PBEsol": 1.02, "RPBE": 1.01}, "barrier_eV": {"r²SCAN": 1.11, "PBEsol": 0.87, "RPBE": 1.13}, "top_over_the_element_eV": {"r²SCAN": 2.11, "PBEsol": 1.88, "RPBE": 2.14}, "end_over_start_eV": {"r²SCAN": 0.59, "PBEsol": 0.53, "RPBE": 0.69}, "log10_of_the_hop's_rate_per_s": {"100 °C": {"r²SCAN": -2.1, "PBEsol": 1.2, "RPBE": -2.4, "spread": 3.6}, "400 °C": {"r²SCAN": 4.9, "PBEsol": 6.7, "RPBE": 4.7, "spread": 2.0}}, "in_r²SCAN": {"start's_distance_from_the_void_Å": 2.0, "at_the_start": {"neighbours": {"O": {"count": 1, "shortest_Å": 1.41, "mean_Å": 1.41}, "Ti": {"count": 6, "shortest_Å": 2.19, "mean_Å": 2.35}}, "charge_e": -0.34, "volume_Å³": 10.6, "moment_μB": 0.0, "atoms_near": "O -0.26 -1.23 0.64; Ti 1.81 -1.23 0.10; Ti -1.20 0.82 -1.64; Ti 1.70 1.44 -0.52; Ti -0.56 -2.02 -1.19; Ti -0.90 2.05 1.15; Ti -2.28 -0.49 0.96; N -2.45 1.40 0.00; O -2.36 -1.10 -1.18; N 2.59 0.67 1.08; N 0.49 1.73 -2.27; N -1.55 0.61 2.43; O 0.72 2.92 0.39; N 1.37 -2.15 -1.63; Ti 1.21 -0.39 -2.82; N 2.85 0.03 -1.54; O 1.65 -2.10 1.86"}, "host_atoms_displaced_over_1_Å_at_the_start": {}, "rise_in_the_cell's_pressure_on_insertion_GPa": 1.03, "estimated_change_at_a_relaxed_volume_eV": {"solution_energy": -0.02, "barrier": 0.02}, "at_the_top": {"neighbours": {"N": {"count": 1, "shortest_Å": 1.43, "mean_Å": 1.43}, "O": {"count": 1, "shortest_Å": 1.88, "mean_Å": 1.88}, "Ti": {"count": 3, "shortest_Å": 2.21, "mean_Å": 2.28}}, "charge_e": 0.6, "volume_Å³": 8.4, "moment_μB": 0.0, "cell's_moment_μB": 0.3, "atoms_near": "N 1.42 -0.04 0.08; O -1.06 -1.47 -0.52; Ti -1.60 1.47 0.37; Ti 1.11 1.05 -1.73; Ti 1.09 -1.81 -0.97; O -0.04 2.43 -0.68; N -2.39 -0.01 1.62; O 0.81 -2.71 0.81; Ti 2.23 -0.09 2.00; Ti -1.81 0.08 -2.40; O -0.69 2.04 2.24; O 0.57 -0.65 3.00; Ti -1.06 0.32 2.94; Ti -2.97 -1.12 0.15; N -3.03 0.73 -0.87; N 2.19 -0.56 -2.51; N -0.22 1.12 -3.22; Ti 3.46 -0.69 -0.47"}, "moving_most_across_the_top": "the guest", "at_the_end": {"neighbours": {"N": {"count": 1, "shortest_Å": 1.38, "mean_Å": 1.38}, "Ti": {"count": 4, "shortest_Å": 2.28, "mean_Å": 2.38}}, "charge_e": 0.34, "volume_Å³": 10.7, "moment_μB": 0.0}, "jump_Å": 1.94, "neighbours_left_behind": 4, "other_atoms_that_moved_over_1_Å": [], "band": [[0.0, 0.0], [0.2, 0.37], [0.5, 0.79], [0.7, 0.57], [0.9, 0.71], [1.3, 1.09], [1.7, 0.75], [1.9, 0.59]], "other_bands'_tops_eV": ["1.09", "1.09", "1.11", "1.38", "1.91 (unfinished)", "1.93 (unfinished)"], "moved_with_spin": false, "rise_in_the_cell's_pressure_from_start_to_top_GPa": -0.58}}, {"cell": 3, "doubts": ["Some of these results are doubtful; see the notes after them."], "solution_energy_eV": {"r²SCAN": 1.24, "PBEsol": 0.93, "RPBE": 1.14}, "barrier_eV": {"r²SCAN": 0.65, "PBEsol": 0.68, "RPBE": 0.67}, "top_over_the_element_eV": {"r²SCAN": 1.89, "PBEsol": 1.61, "RPBE": 1.81}, "end_over_start_eV": {"r²SCAN": 0.29, "PBEsol": 0.32, "RPBE": 0.56}, "log10_of_the_hop's_rate_per_s": {"100 °C": {"r²SCAN": 4.1, "PBEsol": 3.7, "RPBE": 3.9, "spread": 0.4}, "400 °C": {"r²SCAN": 8.3, "PBEsol": 8.0, "RPBE": 8.2, "spread": 0.3}}, "in_r²SCAN": {"start's_distance_from_the_void_Å": 1.6, "at_the_start": {"neighbours": {"N": {"count": 1, "shortest_Å": 1.52, "mean_Å": 1.52}, "O": {"count": 1, "shortest_Å": 1.43, "mean_Å": 1.43}, "Ti": {"count": 5, "shortest_Å": 2.15, "mean_Å": 2.35}}, "charge_e": 0.66, "volume_Å³": 7.4, "moment_μB": 0.0, "cell's_moment_μB": 1.8, "atoms_near": "O -0.45 0.46 -1.28; N 0.30 -1.49 0.02; Ti -1.08 -1.05 1.54; Ti 0.68 1.35 1.72; Ti 1.48 1.26 -1.24; Ti -1.30 -1.60 -1.31; O 0.40 2.52 0.11; Ti 2.03 -1.13 1.07; O -2.54 -1.05 0.28; Ti 1.59 -1.73 -1.72; N 2.83 -0.30 -0.72; N -0.09 -0.12 3.06; N 2.60 0.51 2.02; Ti 0.22 -3.47 0.34; N 1.70 0.48 -3.09; O -3.17 1.63 0.24; Ti -0.54 3.23 -1.45"}, "host_atoms_displaced_over_1_Å_at_the_start": {}, "rise_in_the_cell's_pressure_on_insertion_GPa": 0.34, "estimated_change_at_a_relaxed_volume_eV": {"solution_energy": 0.0, "barrier": 0.0}, "at_the_top": {"neighbours": {"O": {"count": 2, "shortest_Å": 1.33, "mean_Å": 1.61}, "Ti": {"count": 4, "shortest_Å": 2.21, "mean_Å": 2.4}}, "charge_e": 0.61, "volume_Å³": 8.0, "moment_μB": 0.0, "cell's_moment_μB": 1.3, "atoms_near": "O -0.23 0.03 -1.32; O 0.70 1.74 0.12; Ti 1.11 0.67 1.79; Ti -0.44 -1.74 1.40; Ti 1.95 0.53 -1.19; N 0.81 -2.23 -0.06; O -2.04 -1.77 0.33; Ti -0.80 -2.29 -1.30; O -2.73 0.92 0.26; Ti -0.09 2.51 -1.54; O -0.70 1.94 2.29; N 0.34 -0.80 3.03; Ti 2.49 -1.83 1.06; N 3.28 -1.00 -0.70"}, "moving_most_across_the_top": "the guest", "at_the_end": {"neighbours": {"O": {"count": 2, "shortest_Å": 1.39, "mean_Å": 1.4}, "Ti": {"count": 2, "shortest_Å": 2.17, "mean_Å": 2.24}}, "charge_e": 0.99, "volume_Å³": 7.2, "moment_μB": 0.0, "cell's_moment_μB": 0.5}, "jump_Å": 2.06, "neighbours_left_behind": 6, "other_atoms_that_moved_over_1_Å": ["N 1.3", "Ti 1.2"], "band": [[0.0, 0.0], [0.8, 0.61], [1.4, 0.42], [1.7, 0.23], [2.1, -0.53], [2.3, -0.66], [2.3, -0.83], [1.9, -0.41], [2.1, 0.25]], "band's_warnings": ["neb_end_point"], "other_bands'_tops_eV": ["0.61", "0.81", "0.86 (unfinished)"], "moved_with_spin": false, "rise_in_the_cell's_pressure_from_start_to_top_GPa": 0.09}, "notes_on_the_results": {"doubts": ["Between its ends the band dips 0.8 eV below both, so the barrier isn't that of leaving the lowest state on the way."]}}, {"cell": 3, "solution_energy_eV": {"r²SCAN": -0.04, "PBEsol": -0.15, "RPBE": 0.16}, "barrier_eV": {"r²SCAN": 2.17, "PBEsol": 2.06, "RPBE": 1.8}, "top_over_the_element_eV": {"r²SCAN": 2.13, "PBEsol": 1.92, "RPBE": 1.96}, "end_over_start_eV": {"r²SCAN": 1.65, "PBEsol": 1.96, "RPBE": 1.58}, "log10_of_the_hop's_rate_per_s": {"100 °C": {"r²SCAN": -16.4, "PBEsol": -15.0, "RPBE": -11.4, "spread": 5.0}, "400 °C": {"r²SCAN": -3.1, "PBEsol": -2.3, "RPBE": -0.3, "spread": 2.8}}, "in_r²SCAN": {"start's_distance_from_the_void_Å": 1.2, "at_the_start": {"neighbours": {"N": {"count": 2, "shortest_Å": 1.48, "mean_Å": 1.49}, "Ti": {"count": 6, "shortest_Å": 2.3, "mean_Å": 2.41}}, "charge_e": 0.6, "volume_Å³": 8.2, "moment_μB": 0.0, "cell's_moment_μB": 0.2, "atoms_near": "N 1.06 -0.98 0.35; N -0.57 -0.26 -1.37; Ti -0.83 1.10 1.84; Ti -0.59 -2.20 -0.48; Ti 2.23 0.82 0.40; Ti -2.41 0.17 -0.24; Ti -0.71 1.71 -1.64; Ti 1.53 -0.75 -1.85; O -1.69 2.19 0.09; N 1.21 1.07 2.32; Ti 1.07 -0.91 2.74; O -2.59 -1.71 0.41; O -0.94 -0.53 2.96; N 2.81 0.89 -1.50; Ti 2.69 -2.10 0.50; N 0.52 -2.62 -2.21; N -2.94 0.76 1.73; Ti -1.69 -0.98 -2.91"}, "host_atoms_displaced_over_1_Å_at_the_start": {"Ti": 1}, "rise_in_the_cell's_pressure_on_insertion_GPa": 0.21, "estimated_change_at_a_relaxed_volume_eV": {"solution_energy": 0.0, "barrier": -0.01}, "at_the_top": {"neighbours": {"O": {"count": 1, "shortest_Å": 1.33, "mean_Å": 1.33}, "Ti": {"count": 4, "shortest_Å": 2.09, "mean_Å": 2.36}}, "charge_e": 0.24, "volume_Å³": 9.2, "moment_μB": 0.0, "atoms_near": "O 1.07 0.69 -0.38; Ti -1.83 -0.86 -0.54; N 0.07 -1.19 -1.81; Ti -0.57 -0.06 2.19; Ti -0.12 0.82 -2.11; N 1.70 -0.19 1.95; N -2.36 -0.24 1.35; N 1.85 -2.00 -0.18; Ti 1.61 1.92 1.28; N -0.41 1.91 2.16; Ti 2.94 -0.24 0.02; Ti 1.24 -2.20 1.67; Ti 0.15 -3.03 -0.98; Ti -2.40 1.82 1.09; O 0.98 2.52 -1.90; O -0.53 -2.09 2.62; O -1.46 2.25 -2.11; O -2.11 -2.72 0.12; N -2.08 -0.17 -2.82; Ti -0.54 3.43 -0.77; Ti 2.21 -1.75 -2.21"}, "moving_most_across_the_top": "the guest", "at_the_end": {"neighbours": {"O": {"count": 1, "shortest_Å": 1.51, "mean_Å": 1.51}, "Ti": {"count": 5, "shortest_Å": 2.05, "mean_Å": 2.17}}, "charge_e": -0.62, "volume_Å³": 9.8, "moment_μB": 0.0, "cell's_moment_μB": 0.3}, "jump_Å": 2.52, "neighbours_left_behind": 5, "other_atoms_that_moved_over_1_Å": ["O 1.8"], "band": [[0.0, 0.0], [0.3, 1.17], [0.1, 0.9], [0.2, 1.21], [1.2, 2.17], [2.1, 2.0], [2.5, 1.76]], "other_bands'_tops_eV": ["2.27", "2.27", "2.31", "2.54 (unfinished)", "2.60 (unfinished)"], "moved_with_spin": false, "rise_in_the_cell's_pressure_from_start_to_top_GPa": 0.41}}], "run_times": ["a search for paths on the learned potential PET-MAD-S 1.6 (121 atoms): 8,073 s on 16 vCPUs (AMD EPYC).", "r²SCAN relaxations and elastic bands in our DFT code, for a guest in a void, 14 runs (121 atoms): 36 to 126 s each on one H100.", "searches for saddles and their ends with a learned potential, and not DFT, 6 runs (121 atoms): 181 to 235 s each on one shared H100.", "searches for lower electronic states, and single points in r²SCAN, PBEsol and RPBE, in our DFT code, 8 runs (120 to 121 atoms): 61 to 284 s each on one H100.", "a search for paths on the learned potential PET-MAD-S 1.6, 2 runs (121 atoms): 2,068 to 3,370 s each on 4 vCPUs (AMD EPYC).", "r²SCAN relaxation of an element's crystal in our DFT code (12 atoms): 24 s on 8 vCPUs (Intel Xeon).", "PBEsol relaxation of an element's crystal in our DFT code (12 atoms): 18 s on 8 vCPUs (Intel Xeon).", "RPBE relaxation of an element's crystal in our DFT code (12 atoms): 14 s on 8 vCPUs (AMD EPYC).", "searches for lower electronic states, and single points in r²SCAN, PBEsol and RPBE, in our DFT code, 3 runs (120 atoms): 40 to 101 s each on one H200."]}